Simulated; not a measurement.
{"formula": "GaTeCl", "space_group": "Pnnm", "property": "point defect", "of": {"defect": "Si on Ga's site"}, "method": {"name": "r²SCAN+rVV10 supercell at one k-point, searched from several starting structures in PBEsol, corrected for its size, and set against HSE06's band edges", "program": "VASP 6.6.1, with our DFT code for the band edges and the permittivity, and pydefect 0.10.1 for the correction"}, "notes": ["Charges from +1 to −1 were calculated, in a supercell of 48 atoms whose images lie 10.0 Å apart. There, at one mean-value k-point, away from Γ, VASP relaxed twelve defect structures with PBEsol, and then, with r²SCAN+rVV10, the best at each charge that the defect held. A relaxation stops, often at its first step in the second functional, once it is predicted to gain under 4 meV more in the first or 8 meV in the second, and that gain is counted. One that runs out of steps may have up to 50 meV left. The size correction (after Kumagai and Oba) uses a static permittivity of 5.5 to 11.6 by axis.", "The remaining notes are on the crystal's structure and ground state.", "The gap in r²SCAN+rVV10 is typically 20 to 30% too narrow, by our tests.", "With spin–orbit coupling a gap in r²SCAN+rVV10 is usually too narrow, so it needn't be nearer the real one than the gap without."], "caution": "Some of these results are doubtful; see the notes after them.", "structure": {"cell": {"a": 5.847, "b": 14.401, "c": 4.086}, "sites": [["Ga", "4g", 0.0168, 0.1875, 0], ["Te", "4g", 0.2417, 0.3455, 0], ["Cl", "4g", 0.2622, 0.0727, 0]], "relaxed_in": "r²SCAN+rVV10", "starting_structure": "a measured one from the Crystallography Open Database"}, "values": {"host_band_gap_eV": 3.03, "stable_charges": [1, 0, -1], "transition_levels": [{"charges": "+1/0", "above_valence_band_eV": 2.02, "below_conduction_band_eV": 1.0}, {"charges": "0/-1", "above_valence_band_eV": 2.33, "below_conduction_band_eV": 0.69}], "formation_energy_with_fermi_level_at_valence_band_top_eV": {"+1": -0.32, "0": 1.7, "-1": 4.04}, "formation_energy_with_fermi_level_in_mid_gap_eV": 1.19, "growth_for_these_energies": {"favours_the_defect": "most", "chemical_potentials_from_elements_at_0_K_eV": {"Si": -0.52, "Ga": -0.74}, "in_equilibrium_with": ["solid Ga₃Te₃Cl from the Materials Project", "solid SiCl₄ from the Materials Project", "solid Ga₂Te₃ from the Materials Project"]}, "unpaired_electrons": {"+1": 0, "0": 1, "-1": 0}, "capture_of_a_carrier": {"charge_before": 0, "captures": "hole", "zero_phonon_line_eV": 2.02, "relaxation_energy_eV": 0.69, "mean_phonon_energy_meV": 17, "huang_rhys_factor": 41.3, "classical_barrier_to_nonradiative_capture_eV": 0.65, "emission_peak_if_radiative_eV": 1.34, "emission_width_at_300_K_eV": 0.45}}, "ground_state": {"method": "r²SCAN+rVV10", "program": "our DFT code", "energy_above_hull_meV_per_atom": 0, "magnetic_order": "none"}, "notes_on_the_results": {"notes": ["Aligned by the mean electrostatic potential, HSE06's valence-band top lies 0.25 eV below r²SCAN+rVV10's, and its conduction-band bottom 0.26 eV above r²SCAN+rVV10's, whose gap is 2.52 eV with the supercell's settings. These values leave out spin–orbit coupling, which narrows the ground state's gap by 0.16 eV. Unless it is said below, a deep level stays put while those edges move, so its depth changes by that edge's shift.", "At a charge of +1, it has 1 Cl at 2.04 Å and 3 Te at 2.57 Å, where Ga had 1 Cl at 2.19 Å and 3 Te at 2.64 Å. At a charge of 0, with one unpaired electron and 91% of the atoms' spin on one Si and three Te, it has 1 Cl at 2.08 Å and 3 Te at 2.67 to 2.78 Å, where Ga had 1 Cl at 2.19 Å and 3 Te at 2.64 Å, and lies 0.4 Å off the site. At a charge of −1, it has 1 Cl at 2.12 Å and 2 Te at 2.72 to 2.74 Å, where Ga had 1 Cl at 2.19 Å and 3 Te at 2.64 Å (of which 1 Te is now 4.15 Å away), and lies 1.7 Å off the site.", "At a charge of 0 the defect can capture a hole from the valence-band top, which frees 2.02 eV. The atoms then move, by 6.5 amu^½ Å in mass-weighted distance, and give 0.69 eV to phonons, so the emission peaks at 1.34 eV. Of that relaxation, 0.10 eV is the correction for the cell's size, mostly for the ions' polarisation beyond it. The motion and its forces are only those within the cell. By the forces that set off that motion, the phonons' mean energy is 17 meV, and so the Huang–Rhys factor is 41. That makes the band 0.25 eV wide at half its height in the cold, and 0.45 eV at 300 K. The two states' parabolas cross 0.65 eV up, which is the classical barrier to capture without light. Any error in HSE06's gap passes into these energies. Stiff modes rule the phonons' mean energy, so the Huang–Rhys factor is a lower bound. In our tests in GaN, this method's emission peaks were 0.15 to 0.9 eV too low.", "Cl₂ is taken as no richer than at 1000 K and 1 bar, and all else is at 0 K. With the Fermi level less than 0.32 eV above the valence-band top its energy is below zero, so it would form until it had pushed the Fermi level back.", "Only the nearest neighbours are listed, so longer bonds may be left out. HSE06 often makes so wide a gap too narrow, by a few tenths of an eV or, in the widest, by over 2 eV, so levels may lie further from one edge or both than is given, and one just inside the true gap may be missed. The edges' error also passes into the formation energies of charged states, and of those with a shallow or localised carrier.", "The remaining notes are on the crystal's structure and ground state.", "Learned potentials relaxed some other structures of this formula and put them higher, and DFT didn't calculate them, so one may still be lower."], "on_the_method": {"known_error": "Twenty donors' levels were 0.15 eV from measured ones on average, but the seven deeper than 0.1 eV were 0.4 off and the worst 1.4; formation energies were 0.5 eV off for Schottky and Frenkel pairs, nearly all in halides, and a like calculation of neutral oxygen vacancies was 0.8 eV off."}}, "run_times": {"this_property": ["Our DFT code, r²SCAN single point, 2 runs (12 atoms): 10 s (24 k-points) and 18 s (112 k-points) on 4 vCPUs (AMD EPYC).", "Our DFT code, r²SCAN single point with band energies (12 atoms, 24 k-points, bands at 58 k-points): 9 s on 16 vCPUs (AMD EPYC).", "Our DFT code, r²SCAN single point with band energies, 2 runs (12 atoms, 24 k-points): 8 s (bands at 7 k-points) and 17 s (bands at 27 k-points) on 4 vCPUs (AMD EPYC).", "Our DFT code, HSE06 single point with band energies (12 atoms, 24 k-points, bands at 2 k-points): 72 s on 16 vCPUs (AMD EPYC).", "Our DFT code, r²SCAN single point with band energies (12 atoms, 64 k-points, bands at 4 k-points): 17 s on 4 vCPUs (Intel Xeon).", "Our DFT code, r²SCAN DFPT Γ-point phonons, permittivity and Born charges with their ground state (12 atoms, 48 k-points, 210-point k-mesh for the density and further k-points of its own for the field's response): 1.7 min on 16 vCPUs (AMD EPYC).", "pydefect, finite-size charge corrections, 13 runs: 2 to 3 s each on 4 vCPUs (AMD EPYC), summing to 29 s.", "Its runs, timed or not, include those on the perfect crystal, and any on an element, but not those behind its hull of competing phases."]}}